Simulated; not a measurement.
{"title": "A matched pair for the selective deposition of HfO₂: HfCl₄, with EtOH as the inhibitor, on oxidised Ru and on SiO₂", "precursor": "HfCl₄ [hafnium tetrachloride]", "inhibitor": "EtOH [ethanol]", "co-reactant": "H₂O [water]", "series": ["Selective deposition: HfCl₄ [hafnium tetrachloride], after EtOH [ethanol], on two surfaces. The first is each member in turn, and the second is amorphous SiO₂ with 4.1 OH per nm²", "Selective deposition: HfCl₄ [hafnium tetrachloride], after each inhibitor, on two surfaces. The first is a disordered RuO₂ layer on Ru(0001), with 3.8 OH per nm² (a model of ruthenium's native oxide), and the second is amorphous SiO₂ with 4.1 OH per nm²"], "method": "Plane-wave PAW DFT, on periodic slabs. Learned potentials quenched any glass and proposed the poses and paths, and r²SCAN+rVV10 refined the lowest, so it gives the structures, bond lengths and charges. The other functionals' energies are single points on those structures, with hybrids only where the slab has a gap. A lower pose or path may exist, and only a few sorts of first reaction were searched. On a layer those were up to three sorts at what is left of the surface, and one attack on the inhibitor.", "known_errors": "Such calculations failed our test of whether they predict a measured selectivity. A kinetic rule, which we fixed beforehand, turned their energies into a call of growth on one surface, on the other, or with no selectivity. It was right for 22 of 50 published cases (44%), where always saying “no selectivity” is right for 25. Of the 25 selective cases it got 6 and had 3 backwards, and it called 9 of the other 25 selective. Where all the functionals agreed it was right for 19 of 38. On 24 further cases it got 11, as does that same guess. This tests the slabs, the energies and that rule together, and says nothing of any one energy's accuracy. The simpler comparisons of rates that are given here weren't tested themselves, and neither they nor the methods' agreement should be read as a forecast of whether or where a film grows. Each surface is one small, ideal patch, which is taken to stay as it is. A rate is that of the most reactive site that was found, however scarce, so a face with few such sites can seem as reactive as one with many. Steps, grain boundaries, dirt, later reactions, the precursor's decomposition in the gas and the growth of nuclei are left out, so a ratio of first steps' rates isn't a film's selectivity. This method's transition states missed our check against measurements: r²SCAN+rVV10 put 18 of 19, mostly of small molecules on silicon and metals, lower against the gas than experiments do, and was off by 0.38 eV on average (76% of their mean size, or 3.7 decades in a rate at 250 °C), and rev-vdW-DF2 by 0.30 eV (59%). A second check judged r²SCAN+rVV10's mean errors by pass marks that we fixed beforehand. Its measurements are mostly of small molecules, and its desorptions mostly of weakly bound ones, near 200 K. The 55 free-energy barriers to desorption from metals were 22% off, mostly too high, which passes, but is no better than guessing one value for all (rev-vdW-DF2 was 30% off, mostly too low, and misses). Without Au and Ag r²SCAN+rVV10's error is 32%, which would miss. The 31 on bare oxides and graphite were 18% off, which passes (rev-vdW-DF2 was 29% off, and misses). The 20 prefactors of desorption were 1.5 decades off, mostly too high, which only just passes, but is no better than guessing one value for all. The 16 free-energy barriers to a first reaction on metals were 26% off, mostly too low, which misses (rev-vdW-DF2 was 26% off, mostly too low, and misses). The 14 free-energy barriers to a layer's decomposition on metals were 51% off, mostly too high, which misses, and is no better than guessing one value for all (rev-vdW-DF2 was 50% off, and misses). The worst was four times too high, in a perfect layer that left its fragments no free site, and 3 more layers gave no value. The 10 chances that a precursor reacts at a collision were 4.2 decades off, too high in 8, which misses, and is no better than guessing one value for all (rev-vdW-DF2 was 4.0 decades off, too high in 8, and misses). About half of those references are our estimates from the dose that saturates a face, whereas the calculation is for its best site. The 12 chances that H₂ or CH₄ reacts at a collision with a metal were 1.6 decades off, too high in 12, which passes (rev-vdW-DF2 was 1.0 decades off, too high in 10, and passes). The 43 full layers' densities were 27% off, which misses. On metals the outcome was right for 42 of 43 molecules that react on heating, and 18 of 27 that leave whole, which misses. Another 5 of its slowest cases hadn't ended. No rate was checked for a precursor of Mo, Ru or Hf, on a native oxide, or for any precursor on a layer. The SiO₂ slab isn't in its lowest form. The values here count from the slab as it was prepared, unless they say otherwise.", "definitions": "Energies are electronic ones, in eV, with no zero-point term. A binding energy, a top and a reaction energy count from the surface and the molecule apart, and are negative where they lie lower. A reaction's top is its highest saddle, or what stands in for one, and its products may lie higher still. Its barrier is that top above the whole molecule's bound state, as it's given. No barrier was searched between that state and the gas or a path's start, so the desorption barrier is taken as the binding's size. A reaction's values are those of the site where its path was followed, and its product may lie lower at another. A table of the fastest reaction's rates takes each method's own fastest at each temperature. But on a layer each reaction's way in from the gas was followed too, and gives the top where it's the harder step. A layer's loss counts from the intact layer, with any co-reactant apart. It's that of one of the better-held molecules, so a weaker one may go sooner, and the last ones later. A method that has no value for it is given r²SCAN+rVV10's in the fates. Those and the uptakes are a freshly dosed layer's, before any co-reactant. A star marks what is bound to the surface, and ·H a molecule or ligand that has taken up a hydrogen.", "rates": {"about": "Rates are by transition-state theory, from each named method's energies on r²SCAN+rVV10's structures, with a value for each temperature. The spread is the range of the methods' logarithms. rev-vdW-DF2 and optB88-vdW are close kin, so their agreement shows little. Gases are ideal, with their translation, rigid rotation, symmetry number and spin. Calculated vibrations are r²SCAN+rVV10's harmonic ones, of the whole molecule and of the surface's light atoms that it engages. A small imaginary one counts as real, and any under 50 cm⁻¹ is raised to that. Vibrations from the clean face are r²SCAN+rVV10's harmonic ones for the same sort of state without the inhibitor, so they leave out any entropy that crowding takes. Estimated vibrations come from a rule of ours, which turns a gas's rigid motions into soft vibrations and is fitted to calculated ones, so their prefactors are only typical ones. On 919 calculated states, most of them outside that fit, it misses the free energy's thermal part by 12% on average (about 13-fold in a rate at 280 °C), and by far more with bulky ligands, so it's shifted to match a like calculated state where there is one. Every site is taken to cover 0.2 nm², to match the calculated one, to ignore its neighbours and to trap each molecule that strikes it while it's empty. Desorption follows from that by detailed balance. “At once” marks a constant over kT/h, about 10¹³ s⁻¹, where this theory fails and no spread is given. A reaction's rate is how fast an unreacted site is converted for good, if that were its only reaction. A product can fall back until its by-product leaves, or until a further step uses it up, which is assumed to take a second. Only the time that a site spends unreacted is counted, so a rate can exceed that step's. A layer's group that leaves as a molecule counts as lost only once it's in the gas. The rate includes the wait for a molecule, so it can't exceed the collisions, and methods that all reach that limit may still differ on the barrier. Tunnelling, other conformers and a weakly bound molecule's free gliding are left out, so the spread isn't the whole error. These are single steps on an ideal face, and not rates of growth.", "celsius": [150, 250, 350], "pressures_Pa": {"precursor": 10, "inhibitor": 100, "co-reactant": 100}}, "surfaces": {"oxidised Ru": {"is": "a disordered RuO₂ layer on Ru(0001), with 3.8 OH per nm² (a model of ruthenium's native oxide)", "note": "This is one patch of 1.6 nm², whose sites differ from each other and from other patches', and it has many forms of much the same energy. Its thickness and oxygen content were set, and not calculated. In r²SCAN+rVV10 some of its Ru have weak moments, which weren't checked against a measurement.", "work_function_eV": {"r²SCAN+rVV10": 5.54}}, "SiO₂": {"is": "amorphous SiO₂ with 4.1 OH per nm²", "note": "This is one patch of 1.5 nm² of one glass, whose sites differ from each other and from other patches'. It has strained small rings, and hollows about 5 Å deep.", "slab's_band_edges_from_the_vacuum_eV": {"r²SCAN+rVV10": {"highest_filled": -8.15, "lowest_empty": -1.93}, "HSE06-D3(BJ)": {"highest_filled": -9.09, "lowest_empty": -1.75}}}}, "precursor_on_the_clean_surfaces": {"SiO₂": {"cell": "1.45 nm², 101 atoms before the gas, 1×1 k-points and 540 eV", "whole_molecule": {"held_by": "2 bonds between its Hf and the face's O and 2 hydrogen bonds between its Cl and the face's H", "shortest_distances_Å": {"its Hf to the face's O": 2.32, "its Cl to the face's H": 2.36}, "its_most_stretched_bond": "Hf–Cl, by 6%", "bader_charge_of_the_bound_molecule_e": -0.04, "binding_energy_eV": {"r²SCAN+rVV10": -1.32, "rev-vdW-DF2": -1.03, "optB88-vdW": -1.28, "HSE06-D3(BJ)": -1.36, "ωB97M-V": -1.44, "spread": "0.41 eV (31%)"}, "vibrations": "calculated", "desorption": {"log10_prefactor_per_second_at_250_C": 17.4, "log10_rate_constant_per_second": {"r²SCAN+rVV10": [3.0, 5.7, 7.6], "rev-vdW-DF2": [6.4, 8.5, 9.9], "optB88-vdW": [3.5, 6.2, 8.0], "HSE06-D3(BJ)": [2.5, 5.4, 7.3], "ωB97M-V": [1.6, 4.6, 6.7], "spread": [4.8, 3.9, 3.2]}}}, "fastest_reaction_by_r²SCAN+rVV10_at_250_C": {"equation": "O–H* + HfCl₄ → O–HfCl₃* + HCl", "sort": "exchange of its Cl with the face's O–H", "lengths_at_its_top_Å": {"O–H, parting": 1.39, "H–Cl, forming": 1.43, "Hf–O, forming": 2.1}, "reaction_energy_with_the_by_product_in_the_gas_eV": {"r²SCAN+rVV10": -0.56, "rev-vdW-DF2": -0.43, "optB88-vdW": -0.59, "HSE06-D3(BJ)": -0.66, "ωB97M-V": -0.67, "spread": "0.24 eV (43%)"}, "desorption_barrier_of_the_by_product_eV": {"r²SCAN+rVV10": 0.5, "rev-vdW-DF2": 0.4, "optB88-vdW": 0.49, "HSE06-D3(BJ)": 0.43, "ωB97M-V": 0.49, "spread": "0.10 eV (20%)"}, "vibrations": "calculated", "log10_prefactor_per_second_at_250_C": 12.5}}}, "inhibitor_on_the_clean_surfaces": {"oxidised Ru": {"cell": "1.57 nm², 132 atoms before the gas, 1×1 k-points and 540 eV", "whole_molecule": {"held_by": "1 bond between its O and the face's Ru and 1 hydrogen bond between its H and the face's O", "shortest_distances_Å": {"its O to the face's Ru": 2.12, "its H to the face's O": 1.55}, "its_most_stretched_bond": "O–H, by 5%", "bader_charge_of_the_bound_molecule_e": 0.15, "binding_energy_eV": {"r²SCAN+rVV10": -1.56, "rev-vdW-DF2": -1.28, "optB88-vdW": -1.4, "spread": "0.28 eV (18%)"}, "vibrations": "calculated", "desorption": {"log10_prefactor_per_second_at_250_C": 17.6, "log10_rate_constant_per_second": {"r²SCAN+rVV10": [0.1, 3.4, 5.7], "rev-vdW-DF2": [3.3, 6.1, 7.9], "optB88-vdW": [1.9, 4.9, 6.9], "spread": [3.2, 2.7]}}}, "fastest_reaction_by_r²SCAN+rVV10_at_250_C": {"equation": "OH* + EtOH → OEt* + H₂O", "doubts": ["Some of these results are doubtful; see the notes after them."], "sort": "condensation of its O–H with the face's O–H group", "lengths_at_its_top_Å": {"O–H, parting": 0.99, "H–O, forming": 1.67, "Ru–O, forming": 3.11}, "desorption_barrier_of_the_by_product_eV": {"r²SCAN+rVV10": 1.73, "rev-vdW-DF2": 1.53, "optB88-vdW": 1.56, "spread": "0.20 eV (12%)"}, "vibrations": "calculated", "log10_prefactor_per_second_at_250_C": 12.8, "notes_on_the_results": {"doubts": ["Another proposed path, which might be lower, came to nothing in DFT."]}}, "other_reactions": [{"equation": "EtOH → OEt* + H*, by O–H scission", "doubts": ["Some of these results are doubtful; see the notes after them."], "notes_on_the_results": {"doubts": ["At 250 °C its product mostly falls back.", "Its product is only a shoulder just past the saddle, and no settled form of it was found."]}}, {"equation": "EtOH → C₂H₅O* + H*, by C–H scission", "doubts": ["Some of these results are doubtful; see the notes after them."], "notes_on_the_results": {"doubts": ["At 250 °C its product mostly falls back.", "Its reaction energy is that of a lower form of the product, to which no way was calculated."]}}]}, "SiO₂": {"cell": "1.45 nm², 101 atoms before the gas, 1×1 k-points and 540 eV", "whole_molecule": {"held_by": "1 hydrogen bond between its O and the face's H and 1 hydrogen bond between its H and the face's O", "shortest_distances_Å": {"its O to the face's H": 1.59, "its H to the face's O": 1.91}, "bader_charge_of_the_bound_molecule_e": 0.04, "binding_energy_eV": {"r²SCAN+rVV10": -1.0, "rev-vdW-DF2": -0.98, "optB88-vdW": -1.11, "HSE06-D3(BJ)": -1.01, "ωB97M-V": -0.96, "spread": "0.15 eV (15%)"}, "vibrations": "calculated", "desorption": {"log10_prefactor_per_second_at_250_C": 17.0, "log10_rate_constant_per_second": {"r²SCAN+rVV10": [6.3, 8.3, 9.7], "rev-vdW-DF2": [6.5, 8.5, 9.9], "optB88-vdW": [5.0, 7.3, 8.8], "HSE06-D3(BJ)": [6.1, 8.2, 9.6], "ωB97M-V": [6.7, 8.7, 10.0], "spread": [1.7, 1.4, 1.2]}}}, "fastest_reaction_by_r²SCAN+rVV10_at_250_C": {"equation": "OH* + EtOH → OEt* + H₂O", "doubts": ["Some of these results are doubtful; see the notes after them."], "sort": "condensation of its O–H with the face's O–H group", "lengths_at_its_top_Å": {"O–H, parting": 1.16, "Si–O, forming": 1.79, "H–O, forming": 1.18}, "desorption_barrier_of_the_by_product_eV": "The products lie under 0.1 eV higher apart than where the path ended, which may be a strained state.", "vibrations": "calculated", "log10_prefactor_per_second_at_250_C": 11.5, "notes_on_the_results": {"doubts": ["A stretch of its way has no located saddle, and a higher one may lie there.", "One of its bonds parts where no saddle was located, so its saddle is that of another stage."]}}, "other_reactions": [{"equation": "EtOH → OEt* + H*, by O–H scission, opening one of the face's Si–O bonds", "notes_on_the_results": {"doubts": ["At 250 °C its product mostly falls back.", "A path with a saddle 0.37 eV lower was passed over, for its poorer product or its other stages."]}}]}}, "inhibitor_layers": {"oxidised Ru": {"form": "a layer of C₂H₅O from EtOH, held by O–Ru bonds, in place of some of the face's OH (EtOH + OH* → C₂H₅O* + H₂O)", "doubts": ["Some of these results are doubtful; see the notes after them."], "molecules_in_the_cell": 6, "molecules_per_nm2": 3.8, "height_Å": 2.5, "bonds_to_the_face": {"O–Ru": {"for_each_molecule": 2.0, "mean_Å": 2.09}}, "share_of_the_face_hidden_from_above": 0.67, "widest_opening_from_above_Å": 3.5, "widest_opening_with_one_missing_Å": 4.1, "energy_of_adding_the_first_eV": {"r²SCAN+rVV10": -0.41, "rev-vdW-DF2": -0.36, "optB88-vdW": -0.44, "spread": "0.08 eV (20%)"}, "loss_by_heat": {"equation": "C₂H₅O* → C₂H₄O + H*", "reaction_energy_with_the_by_product_in_the_gas_eV": {"r²SCAN+rVV10": 0.83, "rev-vdW-DF2": 0.8, "optB88-vdW": 0.87, "spread": "0.07 eV (8%)"}, "vibrations": "calculated", "log10_rate_per_molecule_per_second": {"r²SCAN+rVV10": [0.4, 2.9, 4.5], "rev-vdW-DF2": [0.6, 3.0, 4.6], "optB88-vdW": [0.0, 2.5, 4.2], "spread": [0.6, 0.5, 0.4]}}, "loss_by_H₂O": {"equation": "C₂H₅O* + H₂O → EtOH + OH*", "doubts": ["Some of these results are doubtful; see the notes after them."], "reaction_energy_with_the_by_product_in_the_gas_eV": {"r²SCAN+rVV10": 0.32, "rev-vdW-DF2": 0.35, "optB88-vdW": 0.37, "spread": "0.05 eV (16%)"}, "vibrations": "calculated", "log10_rate_per_molecule_per_second": {"r²SCAN+rVV10": [-0.3, 0.2, 0.7], "rev-vdW-DF2": [-1.1, -0.3, 0.2], "optB88-vdW": [0.0, 0.5, 0.9], "spread": [1.1, 0.8, 0.7]}, "notes_on_the_results": {"doubts": ["A stretch of its way has no located saddle, and a higher one may lie there."]}}, "notes_on_the_results": {"doubts": ["Its first molecule's energy is -0.41 eV in r²SCAN+rVV10, where the separate calculation of its reactions on the clean face gave +0.47, at another site or in another pose or cell.", "The program warned of the cell with 5 molecules (changed order).", "The program warned of the cell with 6 molecules (changed order)."]}}, "SiO₂": {"form": "a layer of C₂H₅O from EtOH, held by O–Si bonds, in place of some of the face's OH (EtOH + OH* → C₂H₅O* + H₂O)", "molecules_in_the_cell": 5, "molecules_per_nm2": 3.4, "height_Å": 2.1, "bonds_to_the_face": {"O–Si": {"for_each_molecule": 1.0, "mean_Å": 1.61}}, "hydrogen_bonds": {"the face's O–H to its O": {"for_each_molecule": 0.2, "mean_Å": 2.04}}, "share_of_the_face_hidden_from_above": 0.62, "widest_opening_from_above_Å": 4.2, "widest_opening_with_one_missing_Å": 4.8, "face's_protons_left_in_the_cell": {"O–H": 1}, "energy_of_adding_the_first_eV": {"r²SCAN+rVV10": -0.2, "rev-vdW-DF2": -0.21, "optB88-vdW": -0.29, "HSE06-D3(BJ)": -0.23, "ωB97M-V": -0.24, "spread": "0.09 eV (45%)"}, "loss_by_heat": {"equation": "C₂H₅O* + H* → EtOH", "doubts": ["Some of these results are doubtful; see the notes after them."], "reaction_energy_with_the_by_product_in_the_gas_eV": {"r²SCAN+rVV10": 2.22, "rev-vdW-DF2": 2.04, "optB88-vdW": 2.22, "HSE06-D3(BJ)": 2.13, "ωB97M-V": 2.23, "spread": "0.19 eV (9%)"}, "vibrations": "calculated", "log10_rate_per_molecule_per_second": {"r²SCAN+rVV10": [-8.2, -3.4, -0.4], "rev-vdW-DF2": [-6.0, -1.8, 0.8], "optB88-vdW": [-8.2, -3.4, -0.2], "HSE06-D3(BJ)": [-7.1, -2.7, 0.0], "ωB97M-V": [-8.3, -3.6, -0.7], "spread": [2.3, 1.8]}, "notes_on_the_results": {"doubts": ["Another proposed path, which might be lower, came to nothing in DFT.", "The step C₂H₅O* + H* → EtOH uses up a cell's 1 remaining acidic H, so by itself it can take at most 1 of its 5 molecules, and only thins the layer."]}}, "loss_by_H₂O": {"equation": "C₂H₅O* + H₂O → EtOH + OH*", "doubts": ["Some of these results are doubtful; see the notes after them."], "reaction_energy_with_the_by_product_in_the_gas_eV": {"r²SCAN+rVV10": 0.12, "rev-vdW-DF2": 0.15, "optB88-vdW": 0.23, "HSE06-D3(BJ)": 0.16, "ωB97M-V": 0.18, "spread": "0.11 eV (92%)"}, "vibrations": "calculated", "log10_rate_per_molecule_per_second": {"r²SCAN+rVV10": [-9.5, -7.3, -5.9], "rev-vdW-DF2": [-9.6, -7.4, -5.9], "optB88-vdW": [-9.4, -7.3, -5.8], "HSE06-D3(BJ)": [-11.0, -8.6, -6.9], "ωB97M-V": [-10.9, -8.4, -6.8], "spread": [1.6, 1.3, 1.1]}, "notes_on_the_results": {"doubts": ["Another proposed path, which might be lower, came to nothing in DFT."]}}, "notes_on_the_results": {"doubts": ["By r²SCAN+rVV10 this form wouldn't be taken up in 100 s at 100 Pa and then stay for a second, between 100 and 300 °C, so the layer may not form."]}}}, "precursor_on_a_full_layer": {"oxidised Ru": {"note": "These take the layer as given, though r²SCAN+rVV10 doesn't show it to stay at 150 or 250 or 350 °C.", "cell": "1.57 nm², with 168 atoms in the slab and its layer, 1×1 k-points and a cutoff of 540 eV", "doubts": ["Some of these results are doubtful; see the notes after them."], "not_searched": ["The layer leaves no site for exchange of its Cl with the face's O–H.", "The products of scission of its Hf–Cl bond didn't keep their bonds as DFT relaxed them."], "whole_molecule": {"held_by": "bonding of its Hf to the face's O and bonding of its Cl to the face's Ru", "shortest_distances_Å": {"its Cl to the face's Ru": 2.44, "its Hf to the face's O": 2.13}, "height_of_its_Hf_above_the_undisturbed_layer's_highest_heavy_atom_Å": -0.8, "bader_charge_of_the_bound_molecule_e": 0.04, "binding_energy_eV": {"r²SCAN+rVV10": -2.13, "rev-vdW-DF2": -1.39, "optB88-vdW": -1.7, "spread": "0.74 eV (35%)"}, "vibrations": "estimated", "desorption": {"log10_prefactor_per_second_at_250_C": 18.7, "log10_rate_constant_per_second": {"r²SCAN+rVV10": [-5.6, -0.9], "rev-vdW-DF2": [3.2, 6.1, 8.2], "optB88-vdW": [-0.5, 3.2, 5.7]}}}, "notes_on_the_results": {"doubts": ["Other bonds changed too, or an inhibitor was pushed up, and the energies include that."]}}, "SiO₂": "It wasn't calculated, since this layer isn't shown to stay at any of these temperatures, by any of the methods."}, "precursor_on_a_layer_with_one_molecule_missing": {"oxidised Ru": {"note": "These take the layer as given, though r²SCAN+rVV10 doesn't show it to stay at 150 or 250 or 350 °C.", "cell": "1.57 nm², with 162 atoms in the slab and its layer, 1×1 k-points and a cutoff of 540 eV", "doubts": ["Some of these results are doubtful; see the notes after them."], "whole_molecule": {"held_by": "bonding of its Hf to the face's O, bonding of its Cl to the face's Ru and hydrogen bonding of its Cl to the face's H", "shortest_distances_Å": {"its Cl to the face's Ru": 2.39, "its Hf to the face's O": 2.07}, "height_of_its_Hf_above_the_undisturbed_layer's_highest_heavy_atom_Å": -1.4, "bader_charge_of_the_bound_molecule_e": 0.09, "binding_energy_eV": {"r²SCAN+rVV10": -2.41, "rev-vdW-DF2": -1.83, "optB88-vdW": -2.1, "spread": "0.58 eV (24%)"}, "vibrations": "estimated", "desorption": {"log10_prefactor_per_second_at_250_C": 18.7, "log10_rate_constant_per_second": {"r²SCAN+rVV10": [-9.0, -3.7, -0.1], "rev-vdW-DF2": [-2.0, 2.0, 4.6], "optB88-vdW": [-5.2, -0.6, 2.5], "spread": [7.0, 5.7, 4.7]}}}, "other_reactions": [{"equation": "O–H* + HfCl₄ → O–HfCl₃* + HCl", "doubts": ["Some of these results are doubtful; see the notes after them."], "r²SCAN+rVV10": {"reaction_energy_with_the_by_product_in_the_gas_eV": -1.35}, "notes_on_the_results": {"doubts": ["Its saddle wasn't followed down to the reactants and the products.", "In the learned potential its products didn't keep the equation's bonds while they lay together on the surface, so only their energy apart is given.", "Other bonds changed too, or an inhibitor was pushed up, and the energies include that."]}}], "notes_on_the_results": {"doubts": ["Other bonds changed too, or an inhibitor was pushed up, and the energies include that."]}}, "SiO₂": "It wasn't calculated, since this layer isn't shown to stay at any of these temperatures, by any of the methods."}, "run_times": {"about": "Measured hours of all the calculations that this pair draws on, most of which other records share. A card is a GPU.", "programs": ["dft", "dft", "PET-MAD-S 1.6.0", "PET-OMat-S 1.0.0", "dft-python", "simple-dftd3 1.7"], "r²SCAN+rVV10": {"core_hours": 4236.3, "card_hours": 3.38}, "rev-vdW-DF2": {"core_hours": 208.25}, "optB88-vdW": {"core_hours": 208.72}, "HSE06-D3(BJ)": {"core_hours": 0.42, "card_hours": 0.12}, "ωB97M-V": {"core_hours": 1.17, "card_hours": 0.24}, "searches, and other runs": {"core_hours": 1289.87, "card_hours": 0.26}}}